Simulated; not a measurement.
{"formula": "Au2Al", "space_group": "Pnma", "property": "orbital make-up of the electronic states", "method": {"name": "r²SCAN, with Löwdin's projections of the states", "program": "our DFT code", "known_error": "In our tests on 61 crystals, our DFT code and VASP agreed within 0.05 eV on a centre and 1 point on a share nine times in ten, but another choice of orbitals often changes a share by 10 to 60% of itself, and typically moves a centre by 0.1 eV, or by 0.3 for an early metal's d and 0.7 for a metal's p."}, "notes": ["Our DFT code projects the states on free atoms' orbitals, made orthogonal by Löwdin's method, and our own script averages over energy, so counts and shares are approximate.", "A shell's centre is the mean energy of the middle 80% of its filled states, over all its element's atoms, and its marks are the means around their 10% and 90% points. Its count includes its share of the bonds, so a formally empty shell has one too.", "Energies are from the Fermi level, and states are counted down to −12 eV, or −17 for Al 3p. A shell may have gaps between its marks, so its centre is a mean and needn't be a level. Weight in a distant band can pull a mark far out, and the centre too.", "Densities of states are of both spins, and are converged to about 5%, except beside narrow peaks and in dips. Those at the Fermi level are averaged over about 0.1 eV, so beside a steep edge they take in its tail.", "These states are calculated without spin–orbit coupling, which would split Au 5d."], "caution": "Some of these results are doubtful; see the notes after them.", "values": {"filled_shells": {"Au 5d": {"electrons_per_atom": 9.6, "centre_eV": -5.33, "lower_mark_eV": -7.2, "upper_mark_eV": -3.5}, "Al 3p": {"electrons_per_atom": 2.4, "centre_eV": -4.75, "lower_mark_eV": -8.6, "upper_mark_eV": -0.9}}, "states_at_the_fermi_level_per_eV_per_atom": 0.2, "mean_states_per_eV_per_atom_in_ranges_from_the_fermi_level": {"−1.5 to 0 eV": 0.27, "−0.3 to 0 eV": 0.22, "0 to 0.3 eV": 0.19, "0 to 1.5 eV": 0.21}, "shares_at_the_fermi_level_percent": {"Al 3p": 35, "Au 5d": 16, "the rest": 50}, "states_at_the_fermi_level_per_eV_per_atom_of_its_element": {"Au 5d": 0.047, "Al 3p": 0.2}}, "structure": {"cell": {"a": 6.791, "b": 3.256, "c": 8.944}, "sites": [["Au", "4c", 0.085, 0.25, 0.1154], ["Au", "4c", 0.149, 0.25, 0.4235], ["Al", "4c", 0.1335, 0.25, 0.7225]], "relaxed_in": "r²SCAN", "starting_structure": "a calculated one from the Materials Project"}, "ground_state": {"method": "r²SCAN", "program": "our DFT code", "energy_above_hull_meV_per_atom": 0, "magnetic_order": "none"}, "notes_on_the_results": {"notes": ["Within 1.5 eV of the Fermi level the density of states, per eV and atom and averaged over about 0.1 eV, is highest (0.34) at −1.05 eV. Within 1.5 eV of the Fermi level it is lowest (0.13) at +0.70 eV.", "The rest of the states lies in shells that aren't named, such as most elements' outer s, or in no orbital, as between the atoms. At the Fermi level it is so large that the named shells are a poor description. Most metals' empty p shells aren't projected on, so their neighbours' counts and shares take in part of that weight."]}, "run_times": {"this_property": ["Our DFT code, r²SCAN single point with density of states (12 atoms, 264 k-points, 1,600-point k-mesh for the density of states): 28 s on 16 vCPUs (AMD EPYC)."]}}